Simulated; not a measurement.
{"formula": "YCoSn", "space_group": "C2/m", "property": "magnetic ground state among collinear orders", "method": {"name": "r²SCAN", "program": "dft", "known_error": "On metals of V to Ni other than oxides and halides in our tests, it told rightly whether a magnet has a net moment or is an antiferromagnet in 82 of 96, made strong magnets' net moments 14% too large on average, and gave moments to 13 of 22 that have no magnetic order. Its competing phases and elements may have used any of our builds. Put on one zero, their energies agreed within 0.13 meV per atom in nine of ten, but about one magnetic run in fifty ended in another state."}, "notes": ["The moments are spins alone, and a site's is that within a sphere whose radius is about 0.4 of its atom's shortest bond.", "The values with spin–orbit coupling rest on a further run, with no atom moved and the spins started along c. All the others leave it out.", "r²SCAN puts the magnetic metals Cr, Fe and Co too low in energy beside many of their compounds, so one that has been made can seem unstable, most of all where that element is among its competing phases.", "Plain r²SCAN's moments in the antiferromagnetic metals that we tested were about right where the measured ones are large, but 1 to 2 μB too high where those are about 2 μB or less. Plain r²SCAN also gives moments, small or large, to many metals that have no magnetic order."], "caution": "Some of these results are doubtful; see the notes after them.", "structure": {"cell": {"a": 11.447, "b": 4.343, "c": 5.106, "beta": 100.51}, "sites": [["Y", "4i", 0.1291, 0, 0.3138], ["Co", "4i", 0.2076, 0, 0.855], ["Sn", "4i", 0.4035, 0, 0.2004]], "relaxed_in": "r²SCAN", "starting_structure": "a calculated one from the Alexandria database"}, "values": {"magnetic_order": "antiferromagnetic", "kind_of_order_is_decided_in_this_method": true, "net_moment_μB_per_formula_unit": 0.0, "site_moments_μB": {"Co": [0.66, -0.66]}, "with_spin_orbit": {"sizes_of_spin_moments_μB": {"Co": 0.67}}, "without_it_on_the_same_k_points": {"sizes_of_spin_moments_μB": {"Co": 0.68}}, "list_of_orders": [{"order": "the ground state's order (spins opposed in all of the Co–Co pairs at 2.69 Å and all at 5.20 Å)", "energy_meV_per_magnetic_atom": -4.3}, {"order": "spins opposed in half of the Co–Co pairs at 2.69 Å and none at 5.20 Å (0.5 μB on Co)", "energy_meV_per_magnetic_atom": -2.2}, {"order": "spins opposed in half of the Co–Co pairs at 2.69 Å and all at 5.20 Å (0.3 μB on Co)", "energy_meV_per_magnetic_atom": -0.4}, {"order": "no moments", "energy_meV_per_magnetic_atom": 0}]}, "ground_state": {"method": "r²SCAN", "program": "dft", "energy_above_hull_meV_per_atom": 191}, "notes_on_the_results": {"notes": ["By their coarse meshes of k-points, the list's energies can be several meV off.", "Another structure of this formula, one from the Materials Project in space group Pnma, lies 125 meV per atom below the crystal.", "Spins are opposed in all of the Co–Co pairs at 2.71 Å. The spins form alternating (110) layers, 1.7 to 2.4 Å apart. DFT often gives a metal weak moments that the real one lacks, so this one's may not be real.", "This is the lowest state found from 14 collinear starts. The list's distances and energies, per Co, are from rougher runs with fewer k-points, on the structure relaxed from parallel spins. With the two compared states relaxed and with the full k-points, this state lies 5.8 meV per Co below the state without moments."]}}